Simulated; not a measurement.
{"formula": "Ba3Pt2Ga4", "space_group": "C2/m", "property": "plasma frequency and Fermi velocity", "method": {"name": "r²SCAN", "program": "The DFT code and BoltzTraP2 26.3.1", "known_error": "In our tests on 28 metals, its plasma frequencies missed the measured ones by 13% in the median and were mostly too high, most of all in the magnets Fe and FeSn, at 1.7 and 2.6 times the measured."}, "notes": ["BoltzTraP2 interpolated the bands from 1690 irreducible k-points. The sums over the Fermi surface are at 300 K, without spin–orbit coupling. The plasma frequency is Drude's, unscreened. All electrons are taken to have one mean free path λ, which isn't calculated. Correlations that make electrons heavier are left out."], "values": {"plasma_frequency_eV": 2.93, "rms_fermi_velocity_1e5_m_per_s": 3.95, "resistivity_times_mean_free_path_1e-16_ohm_m2": 25.5, "lowest_plasma_frequency_eV": 1.8, "highest_plasma_frequency_eV": 3.65, "resistivity_times_mean_free_path_along_best_axis_1e-16_ohm_m2": 17.2, "resistivity_times_mean_free_path_along_worst_axis_1e-16_ohm_m2": 51.1}, "structure": {"cell": {"a": 12.246, "b": 4.346, "c": 9.471, "beta": 108.84}, "sites": [["Ba", "2a", 0, 0, 0], ["Ba", "4i", 0.402, 0, 0.3174], ["Pt", "4i", 0.3187, 0, 0.696], ["Ga", "4i", 0.1594, 0, 0.4261], ["Ga", "4i", 0.2685, 0, 0.9376]], "relaxed_in": "r²SCAN", "starting_structure": "a calculated one from the Alexandria database"}, "ground_state": {"method": "r²SCAN", "program": "dft", "energy_above_hull_meV_per_atom": 75, "magnetic_order": "none"}, "notes_on_the_results": {"notes": ["The plasma frequency is 3.65 eV along b, 3.03 at 8° from c and 1.80 at 8° from the normal to the bc plane, with a root mean square of 2.93. On their own k-mesh, these sums have 0.56 states per eV and atom at the Fermi level.", "The resistivity times λ is 17.2 × 10⁻¹⁶ Ω m² along b, 24.9 at 7° from c and 51.1 at 7° from the normal to the bc plane, with a harmonic mean of 25.5."]}, "run_times": {"this_property": ["r²SCAN single point with band energies, 7 runs (9 atoms, 225 k-points): from 13 s (bands at 112 k-points) to 43 s (bands at 1,690 k-points) on 16 vCPUs (AMD EPYC), summing to 3.1 min.", "BoltzTraP2, band interpolation and Boltzmann transport, 4 runs (9 atoms, 6 bands): from 4 s (112 irreducible k-points) to 20 s (1,690 irreducible k-points) on 4 vCPUs (AMD EPYC), summing to 37 s.", "Together these used 52 vCPU-minutes."]}}